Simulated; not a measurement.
{"formula": "BeGeP2", "space_group": "I-42d", "property": "Seebeck coefficient against doping and temperature", "of": {"carriers": "holes"}, "method": {"name": "Boltzmann equation at a constant relaxation time, on HSE06's bands with spin–orbit coupling, as our own script fitted them to its levels and r²SCAN's", "program": "The DFT code and BoltzTraP2 26.3.1"}, "notes": ["BoltzTraP2 interpolated the bands from 312 k-points that symmetry leaves distinct, and misses further points near the edges by about 1 meV.", "Each mass is that of one parabolic band with as many holes and the same conductivity or Seebeck coefficient.", "The values without an axis are for grains of all orientations side by side.", "While one sign of carrier conducts, the coefficient depends on how the relaxation time changes with energy, and not on its length. The second set of values has scattering in proportion to the density of states, which in doped crystals missed measurements by more, nearly always falling short, and sometimes had the wrong sign.", "Doping only moves the Fermi level in the static crystal's bands, which is crude at 10²¹ per cm³. Phonon drag and polarons are left out, and whether the crystal can be so doped or so heated isn't calculated.", "The remaining notes are on the crystal's structure and ground state.", "The gap in r²SCAN is typically 20 to 30% too narrow, by our tests."], "caution": "Some of these results are doubtful; see the notes after them.", "structure": {"cell": {"a": 5.185, "c": 10.399}, "sites": [["Be", "4a", 0, 0, 0], ["Ge", "4b", 0, 0, 0.5], ["P", "8d", 0.2245, 0.25, 0.125]], "relaxed_in": "r²SCAN", "starting_structure": "a calculated one from the Materials Project"}, "values": {"net_doping_per_cm3": [1e+18, 1e+19, 1e+20, 1e+21], "seebeck_coefficient_microvolt_per_K": {"300 K": [486, 296, 140, 39], "600 K": [606, 409, 223, 75], "900 K": [666, 468, 275, 107]}, "seebeck_coefficient_with_scattering_by_density_of_states_microvolt_per_K": {"300 K": [374, 195, 81, 23], "600 K": [515, 321, 157, 46], "900 K": [590, 393, 210, 69]}, "seebeck_coefficient_by_axis_microvolt_per_K": {"a": {"300 K": [486, 295, 139, 38], "600 K": [604, 408, 222, 75], "900 K": [664, 467, 274, 106]}, "c": {"300 K": [488, 298, 143, 39], "600 K": [609, 412, 226, 75], "900 K": [668, 470, 277, 107]}}, "conductivity_over_relaxation_time_1e18_per_ohm_m_s": {"300 K": [0.066, 0.66, 6.5, 65], "600 K": [0.065, 0.65, 6.5, 64], "900 K": [0.065, 0.65, 6.5, 63]}, "conductivity_over_relaxation_time_by_axis_1e18_per_ohm_m_s": {"a": {"300 K": [0.068, 0.68, 6.6, 66], "600 K": [0.067, 0.67, 6.6, 65], "900 K": [0.066, 0.66, 6.6, 63]}, "c": {"300 K": [0.062, 0.61, 6.1, 64], "600 K": [0.062, 0.62, 6.3, 63], "900 K": [0.062, 0.63, 6.3, 62]}}, "undoped_seebeck_coefficient_microvolt_per_K": {"900 K": 105}, "undoped_seebeck_coefficient_with_scattering_by_density_of_states_microvolt_per_K": {"900 K": -125}, "undoped_seebeck_coefficient_by_axis_microvolt_per_K": {"a": {"900 K": 22}, "c": {"900 K": 326}}, "undoped_conductivity_over_relaxation_time_1e18_per_ohm_m_s": {"900 K": 0.00046}, "undoped_conductivity_over_relaxation_time_by_axis_1e18_per_ohm_m_s": {"a": {"900 K": 0.00051}, "c": {"900 K": 0.00038}}, "undoped_carriers_of_each_sign_per_cm3": {"900 K": 3900000000000000.0}, "fermi_level_below_the_valence_band_top_eV": {"300 K": [-0.06, 0.0, 0.09, 0.31], "600 K": [-0.21, -0.08, 0.05, 0.31], "900 K": [-0.37, -0.19, 0.0, 0.29]}, "conductivity_mass_in_electron_masses": {"300 K": [0.43, 0.43, 0.44, 0.43], "600 K": [0.43, 0.43, 0.43, 0.44], "900 K": [0.44, 0.44, 0.44, 0.45]}, "seebeck_mass_in_electron_masses": {"300 K": [0.95, 0.99, 1.2, 1.3], "600 K": [1.2, 1.2, 1.3, 1.3], "900 K": [1.3, 1.3, 1.3, 1.3]}, "highest_power_factor_over_relaxation_time_1e10_W_per_m_K2_s": {"300 K": 14, "600 K": 42, "900 K": 74}, "doping_at_that_power_factor_per_cm3": {"300 K": 3e+20, "600 K": 4e+20, "900 K": 6e+20}, "seebeck_coefficient_at_that_power_factor_microvolt_per_K": {"300 K": 89, "600 K": 127, "900 K": 138}, "with_a_coefficient_of_at_least_100_microvolt_per_K": {"highest_power_factor_over_relaxation_time_1e10_W_per_m_K2_s": {"300 K": 14}, "doping_at_that_power_factor_per_cm3": {"300 K": 2e+20}, "seebeck_coefficient_at_that_power_factor_microvolt_per_K": {"300 K": 100}}, "gap_of_these_bands_eV": 1.58}, "ground_state": {"method": "r²SCAN", "program": "dft", "energy_above_hull_meV_per_atom": 0, "magnetic_order": "none"}, "notes_on_the_results": {"notes": ["The bands are r²SCAN's, corrected by a fit to HSE06's own levels at 46 k-points. Near the edges the fit misses a point that is left out of it by about 2 meV, on average.", "The bands have a gap of 1.58 eV, against a gap of 1.11 eV in r²SCAN with spin–orbit coupling.", "Within 0.3 eV of their top, the valence bands have maxima at Γ (one valley), at Γ (one valley, 0.03 eV lower) and at Γ (one valley, 0.11 eV lower).", "The undoped values hang on the gap, and the coefficient above all on the assumption that electrons and holes have the same relaxation time. At 900 K the two sets disagree even in its sign, so the bands alone don't settle it. At 900 K they hold only for a perfect crystal, since a real one's defects can outnumber so few carriers. At 300 and 600 K the gap is too wide for the sums to give them.", "The highest power factor is sought among the dopings of 10¹⁷ to 10²¹ per cm³ that give the coefficient the carriers' own sign, and leave the Fermi level within 0.5 eV of the gap. At 300 K its coefficient is under 100 μV/K in size, so the carriers' own conduction of heat would leave a poor thermoelectric."], "on_the_method": {"known_error": "In our only tests with gaps over 1 eV in r²SCAN, on three oxides and TiCoSb, whose gaps reach 2.2 eV, it fell short of all 14 measured coefficients, typically by a third."}}, "run_times": {"this_property": ["r²SCAN+SOC single point with band energies, 4 runs (8 atoms, 75 k-points): from 11 s (bands at 30 k-points) to 28 s (bands at 163 k-points) on 16 vCPUs (AMD EPYC), summing to 69 s.", "r²SCAN+SOC single point with band energies, 3 runs (8 atoms, 75 k-points): from 12 s (bands at 4 k-points) to 25 s (bands at 5 k-points) on 4 vCPUs, summing to 52 s.", "Gaussian-process model of a hybrid's correction to the bands, 3 runs: 2 s each on 4 vCPUs (Intel Xeon), summing to 6 s.", "HSE06+SOC single point with band energies, 2 runs (8 atoms, 75 k-points, light settings): 2.0 min (bands at 19 k-points) and 2.4 min (bands at 15 k-points) on 16 vCPUs (AMD EPYC).", "BoltzTraP2, band interpolation and Boltzmann transport (8 atoms, 14 bands, 312 irreducible k-points): 18 s on 4 vCPUs (Intel Xeon).", "BoltzTraP2, band interpolation and search for valleys (8 atoms, 14 bands, 312 irreducible k-points): 22 s on 4 vCPUs (Intel Xeon).", "Together these used 95 vCPU-minutes."]}}